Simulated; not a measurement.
{"formula": "Sr2HfSnO6", "space_group": "P2_1/c", "property": "Mössbauer parameters", "of": {"nucleus": "119Sn"}, "method": {"name": "r²SCAN", "program": "dft", "known_error": "In our tests its isomer shifts missed 27 measured ones by 0.12 mm/s on average, and its splittings were typically a quarter off, and too large for tin(II)."}, "notes": ["The parameters are for atoms at rest. Velocities are for the γ ray of 23.87 keV. The splitting has the sign of eQVzz, for the excited level's tabulated quadrupole moment Q of −132 mb (Stone, IAEA, INDC(NDS)-0833, 2021).", "The isomer shift is against CaSnO₃ or SnO₂, from the density at the nucleus by a straight line that is fitted to the measured shifts of 27 sites. How well it ranks similar crystals hasn't been tested.", "Spin–orbit coupling is left out, which can move the gradients at and beside Hf and Sn. In our tests it moved some heavy elements' by next to nothing, and Bi's in Bi₂Se₃ by over half.", "The remaining notes are on the crystal's structure and ground state.", "The gap in r²SCAN is typically 20 to 30% too narrow, by our tests."], "caution": "The crystal's structure or ground state is in some doubt; see the notes after the results.", "values": {"sites": {"Sn": {"isomer_shift_mm_per_s": 0.03, "quadrupole_splitting_mm_per_s": -0.06, "Vzz_1e21_V_per_m2": 0.73, "asymmetry": 0.37, "Vzz_axis": "at 52° to its shortest bond (to O)"}}}, "structure": {"cell": {"a": 5.745, "b": 5.762, "c": 9.949, "beta": 125.24}, "sites": [["Sr", "4e", 0.2556, 0.0246, 0.7504], ["Hf", "2a", 0, 0, 0], ["Sn", "2d", 0.5, 0, 0.5], ["O", "4e", 0.1854, 0.0128, 0.2508], ["O", "4e", 0.2549, 0.7189, 0.0346], ["O", "4e", 0.3156, 0.2202, 0.0341]], "relaxed_in": "r²SCAN", "starting_structure": "a calculated one from the Alexandria database"}, "ground_state": {"method": "r²SCAN", "program": "dft", "energy_above_hull_meV_per_atom": 0, "magnetic_order": "none"}, "notes_on_the_results": {"notes": ["By Löwdin's projections, Sn's valence shell holds 0.75 s and 1.50 p electrons, of which the p orbital along the axis of Vzz holds 0.50 electrons, and the two across it 0.50 each on average. These counts move charge from anions to cations, so they compare only between sites with like neighbours, and to about 0.03 electron. In our tests an imbalance of under 0.2 electron followed the gradient poorly. In a few test crystals an s electron was worth about +3.6 mm/s of shift, and a p electron −0.4.", "The remaining notes are on the crystal's structure and ground state.", "Learned potentials relaxed some other structures of this formula and put them higher, and DFT didn't calculate them, so one may still be lower."]}, "run_times": {"this_property": ["r²SCAN single point with electric field gradients (20 atoms, 150 k-points): 13 s on 16 vCPUs (AMD EPYC).", "r²SCAN single point (20 atoms, 150 k-points): 14 s on 16 vCPUs (AMD EPYC).", "Together these used 7.2 vCPU-minutes."]}}